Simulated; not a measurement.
{"formula": "FeIrSb6", "space_group": "C2/m", "property": "Mössbauer parameters", "of": {"nucleus": "121Sb"}, "method": {"name": "r²SCAN+rVV10", "program": "dft", "known_error": "These runs use the DFT code's usual PAW data, as the ground state did."}, "notes": ["The parameters are for atoms at rest. Velocities are for the γ ray of 37.13 keV. The coupling is eQVzz, for the ground level's tabulated quadrupole moment Q of −543 mb (Stone, IAEA, INDC(NDS)-0833, 2021). A site's number counts its element's sites in the structure's order.", "The hyperfine field rests on the calculated magnetic order, leaves out its orbital and dipolar parts, and isn't given as a value. At Sb in Pd₂MnSb it was 15% too large (Phys. Rev. C 13, OSTI 7362589).", "Spin–orbit coupling is left out, which can move the gradients at and beside Ir and Sb. In our tests it moved some heavy elements' by next to nothing, and Bi's in Bi₂Se₃ by over half.", "The gradients are those of the magnetic state, whose order, uneven filling of the orbitals or slight distortion can give a site a gradient or an asymmetry that the structure's symmetry forbids.", "Where the asymmetry is near 1, the signs and Vzz's axis say little.", "The remaining notes are on the crystal's structure and ground state.", "r²SCAN puts the magnetic metals Cr, Fe and Co too low in energy beside many of their compounds, so one that has been made can seem unstable, most of all where that element is among its competing phases.", "r²SCAN+rVV10 can give a metal moments that are too large, or that the real one lacks, and can choose the wrong order."], "caution": "The crystal's structure or ground state is in some doubt; see the notes after the results.", "values": {"sites": {"Sb1": {"isomer_shift_mm_per_s": -0.13, "quadrupole_coupling_mm_per_s": 9.0, "Vzz_1e21_V_per_m2": -20.5, "asymmetry": 0.91, "Vzz_axis": "along b", "contact_hyperfine_field_T": null}, "Sb2": {"isomer_shift_mm_per_s": -0.44, "quadrupole_coupling_mm_per_s": 7.62, "Vzz_1e21_V_per_m2": -17.4, "asymmetry": 0.53, "Vzz_axis": "along b", "contact_hyperfine_field_T": null}, "Sb3": {"isomer_shift_mm_per_s": -0.31, "quadrupole_coupling_mm_per_s": 8.45, "Vzz_1e21_V_per_m2": -19.3, "asymmetry": 0.69, "Vzz_axis": "at 24° to its shortest bond (to Fe)", "contact_hyperfine_field_T": null}, "Sb4": {"isomer_shift_mm_per_s": -0.3, "quadrupole_coupling_mm_per_s": 8.33, "Vzz_1e21_V_per_m2": -19.0, "asymmetry": 0.67, "Vzz_axis": "along c", "contact_hyperfine_field_T": null}}, "mean_isomer_shift_mm_per_s": -0.3}, "structure": {"cell": {"a": 13.081, "b": 9.226, "c": 9.222, "beta": 135.16}, "sites": [["Fe", "4e", 0.25, 0.25, 0], ["Ir", "4f", 0.25, 0.25, 0.5], ["Sb", "4i", 0.1511, 0, 0.3131], ["Sb", "4i", 0.1594, 0, 0.999], ["Sb", "8j", 0.0038, 0.3387, 0.6595], ["Sb", "8j", 0.1613, 0.3446, 0.1566]], "relaxed_in": "r²SCAN+rVV10", "starting_structure": "a calculated one from the Alexandria database"}, "ground_state": {"method": "r²SCAN+rVV10", "program": "dft", "energy_above_hull_meV_per_atom": 26, "magnetic_order": "antiferromagnetic"}, "notes_on_the_results": {"notes": ["At Sb1 the calculation gives a contact hyperfine field of zero.", "At Sb2 the calculation gives a contact hyperfine field of zero.", "At Sb3 the calculation gives a contact hyperfine field of size 4.7 T.", "At Sb4 the calculation gives a contact hyperfine field of size 1.3 T.", "By Löwdin's projections in the DFT code, Sb1's valence shell holds 1.68 s and 3.24 p electrons, of which the p orbital along the axis of Vzz holds 1.19 electrons, and the two across it 1.03 each on average; Sb3's valence shell holds 1.69 s and 3.31 p electrons, of which the p orbital along the axis of Vzz holds 1.21 electrons, and the two across it 1.05 each on average; Sb4's valence shell holds 1.69 s and 3.31 p electrons, of which the p orbital along the axis of Vzz holds 1.21 electrons, and the two across it 1.05 each on average. These counts move charge from anions to cations, so they compare only between sites with like neighbours, and to about 0.03 electron. In our tests an imbalance of under 0.2 electron followed the gradient poorly. In a few test crystals an s electron was worth about −19 mm/s of shift, and a p electron +1.", "The isomer shift is against InSb, from the density at the nucleus by a straight line that is fitted to the measured shifts of 16 sites. How well it ranks similar crystals hasn't been tested.", "The remaining notes are on the crystal's structure and ground state.", "The ground state's bands, in r²SCAN+rVV10, touch or overlap only slightly, and that functional can close a real gap."]}, "run_times": {"this_property": ["r²SCAN+rVV10 single point with electric field gradients (32 atoms, 128 k-points, spin-polarised): 4.1 min on 16 vCPUs (Intel Xeon).", "r²SCAN+rVV10 single point with electric field gradients on a coarser k-mesh as a check (32 atoms, 90 k-points, spin-polarised): 2.8 min on 16 vCPUs (Intel Xeon).", "r²SCAN+rVV10 single point (32 atoms, 128 k-points, spin-polarised): 5.3 min on 16 vCPUs (AMD EPYC).", "Together these used 3.3 vCPU-hours."]}}